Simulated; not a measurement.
{"formula": "MnCrTe4", "space_group": "P2/m", "property": "altermagnetism and spin splitting", "method": {"name": "r²SCAN+rVV10", "program": "dft", "known_error": "Its classing of a given order agreed with a second analysis for all 137 antiferromagnets in our tests, so it is as sure as the calculated order and structure."}, "notes": ["These values belong to the calculated collinear order, which may well not be the real one, and another order would have others.", "The values leave out spin–orbit coupling.", "The remaining notes are on the crystal's structure and ground state.", "r²SCAN+rVV10 can give a metal moments that are too large, or that the real one lacks, and can choose the wrong order."], "caution": "The crystal's structure or ground state is in some doubt; see the notes after the results.", "values": {"is_altermagnet": false, "largest_spin_moment_within_a_sphere_μB": 3.58}, "structure": {"cell": {"a": 5.943, "b": 3.922, "c": 6.769, "beta": 90.23}, "sites": [["Mn", "1a", 0, 0, 0], ["Cr", "1f", 0, 0.5, 0.5], ["Te", "2m", 0.2534, 0, 0.335], ["Te", "2n", 0.2461, 0.5, 0.8354]], "relaxed_in": "r²SCAN+rVV10", "starting_structure": "a calculated one from the Alexandria database"}, "ground_state": {"method": "r²SCAN+rVV10", "program": "dft", "energy_above_hull_meV_per_atom": 0, "magnetic_order": "antiferromagnetic", "kind_of_order_is_decided_in_this_method": false}, "notes_on_the_results": {"notes": ["In the calculated order, spins are parallel out to 3.92 Å, and opposed in all of the Cr–Cr pairs at 5.94 Å and in all of the Mn–Mn pairs at 5.94 Å. The real crystal's pattern can be another.", "It isn't an altermagnet, since a translation takes one spin's atoms to the other's, which makes the two spins' bands the same at every k-point. None of the orders that were searched is one.", "The remaining notes are on the crystal's structure and ground state.", "The magnetic order is undecided, since the lowest states are too close to rank with confidence."]}}